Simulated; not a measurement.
{"formula": "AlMoO(PO4)2", "space_group": "P4/ncc", "property": "dielectric response", "method": {"name": "r²SCAN+U (U = 2.7 eV on Mo) finite displacements for the vibrations and the Born charges, by forces and Berry phases, and HSE06 perturbation theory for the electronic permittivity, at 0 K, in its magnetic order", "program": "dft", "known_error": "In our tests of this method on magnetic insulators in which HSE06 gave a value, most of them with a U, the electronic permittivity was typically 5% from the measured one (12 crystals, whose mean errors reached 10%), and the static one typically 7% (15, many measured at room temperature, whose mean errors reached 21%), but no tested crystal had a moment on a 4d or 5d metal."}, "notes": ["The indices and the reflectance, at normal incidence, hold well below the gap and above the vibrations, and the polarisability is by Clausius and Mossotti's relation. A single permittivity is a mean over directions, and the single index and the reflectance follow from the mean electronic permittivity. The principal indices are listed lowest first, and the birefringence is their spread.", "Tensors have x along a and y in the plane of a and b, and a Born tensor is that of the atom at its site's listed position, with a row for each direction of the field. An element's sites are numbered in the structure's order.", "The listed frequencies are harmonic, at Γ and transverse, with each degenerate set given once. Stability away from Γ wasn't calculated.", "The remaining notes are on the crystal's structure and ground state.", "The gap in r²SCAN+U may be too narrow, but a U on Mo or W can also open a gap in a crystal that is really a metal.", "r²SCAN+U can choose the wrong magnetic order, or give one to a crystal that really has none.", "A U can give moments to a compound with one d electron that really has none, as it does the metal SrVO₃, and VO₂, whose ions really pair."], "caution": "Some of these results are doubtful; see the notes after them.", "structure": {"origin_choice": 2, "cell": {"a": 8.812, "c": 8.718}, "sites": [["Al", "4b", 0.75, 0.25, 0], ["Mo", "4c", 0.25, 0.25, 0.1708], ["P", "8f", 0.0651, 0.9349, 0.25], ["O", "4c", 0.25, 0.25, 0.4793], ["O", "16g", 0.085, 0.1067, 0.2265], ["O", "16g", 0.1178, 0.6512, 0.6084]], "relaxed_in": "r²SCAN+U (U = 2.7 eV on Mo)", "starting_structure": "a measured one from the Crystallography Open Database"}, "values": {"static_permittivity": 5.68, "electronic_permittivity": 2.81, "ionic_permittivity": 2.87, "refractive_index": 1.68, "principal_refractive_indices": [1.638, 1.693, 1.693], "birefringence": 0.055, "reflectance_below_the_gap": 0.064, "electronic_polarisability_Å3_per_formula_unit": 15.2, "static_permittivity_tensor": [[6.11, 0, 0], [0, 6.11, 0], [0, 0, 4.83]], "electronic_permittivity_tensor": [[2.87, 0, 0], [0, 2.87, 0], [0, 0, 2.68]], "born_charges_e": [{"site": "Al", "mean": 3.02, "tensor": [[2.92, 0.13, 0], [-0.13, 2.92, 0], [0, 0, 3.22]]}, {"site": "Mo", "mean": 4.78, "tensor": [[4.96, -0.57, 0], [0.57, 4.96, 0], [0, 0, 4.41]]}, {"site": "P", "mean": 4.17, "tensor": [[4.47, 0.81, -0.3], [0.81, 4.47, -0.3], [-0.03, -0.03, 3.59]]}, {"site": "O1", "mean": -1.3, "tensor": [[-0.55, 0, 0], [0, -0.55, 0], [0, 0, -2.8]]}, {"site": "O2", "mean": -1.98, "tensor": [[-1.76, -1.35, 0.36], [-1.16, -3.21, 0.54], [0.22, 0.39, -0.97]]}, {"site": "O3", "mean": -1.73, "tensor": [[-1.54, -0.3, 0.59], [-0.33, -1.61, 0.63], [0.56, 0.69, -2.03]]}], "infrared_active_frequencies_cm-1": [59, 107, 144, 145, 159, 195, 199, 240, 257, 271, 291, 377, 391, 404, 409, 442, 445, 518, 545, 562, 701, 709, 721, 976, 976, 1040, 1128, 1139, 1145, 1173], "permittivity_that_each_adds": [0.01, 0.0, 0.06, 0.07, 0.01, 0.11, 0.0, 0.01, 0.04, 0.14, 0.0, 0.07, 0.3, 0.01, 0.02, 0.79, 0.07, 0.26, 0.0, 0.01, 0.0, 0.0, 0.0, 0.08, 0.53, 0.03, 0.15, 0.0, 0.1, 0.0], "other_optical_frequencies_cm-1": [45, 52, 83, 85, 89, 92, 118, 127, 130, 130, 141, 171, 176, 180, 185, 185, 193, 194, 196, 203, 219, 224, 232, 267, 274, 276, 277, 305, 310, 371, 371, 374, 388, 391, 393, 398, 407, 414, 425, 439, 443, 447, 451, 458, 458, 502, 504, 523, 528, 537, 540, 576, 611, 633, 638, 657, 680, 685, 698, 717, 739, 975, 975, 995, 997, 997, 1019, 1042, 1061, 1063, 1085, 1097, 1129, 1130, 1138, 1143, 1148, 1165, 1209, 1225, 1247, 1268], "highest_polar_longitudinal_frequency_cm-1": 1242}, "ground_state": {"method": "r²SCAN+U", "program": "dft", "energy_above_hull_meV_per_atom": 0, "magnetic_order": "antiferromagnetic"}, "notes_on_the_results": {"notes": ["Those differ slightly, which adds to the error of any difference between the runs, and can by itself fail a check.", "Perturbation theory here doesn't take r²SCAN with spin, so the electronic permittivity is HSE06's, on the same structure. The field's k-mesh was a little too coarse. So HSE06's response is corrected by half of the change that PBEsol+U shows from that mesh to a converged one, since HSE06's electronic permittivity changed by about that share in our tests. Uncorrected, the mean electronic permittivity is 2.79.", "Of the 2.87 that the ions add to the mean permittivity, 0.79 comes from the vibration at 442 cm⁻¹ (kinetic energy 78% O and 19% Mo), 0.53 from that at 976 cm⁻¹ (60% O and 39% P) and 0.30 from that at 391 cm⁻¹ (57% O and 40% Al). The lowest vibration that adds 0.1 or more is at 195 cm⁻¹ (66% O, 17% Mo and 14% P), and adds 0.11. The polar vibrations' mean frequency, weighted by what each adds and taken over inverse squares, is 392 cm⁻¹. That leaves out those under 145 cm⁻¹, which together add only 0.07.", "The lowest optical vibration's kinetic energy is 67% O and 31% Mo, and the highest one's 69% O and 31% P.", "The structure's symmetry forbids piezoelectricity.", "For comparison, the crystal was relaxed again and calculated wholly in PBEsol, with a U of 4.38 eV on Mo. Its volume there is 0.8% larger. Its gap on the k-mesh is then 3.09 eV. That gives a mean electronic permittivity of 3.05 and a static one of 6.03, with the lowest vibration at 44 cm⁻¹. That relaxation, and any run in PBEsol with phonons or Berry phases, count in this record's times, but not in its values."]}, "run_times": {"this_property": ["r²SCAN+U finite-difference Γ-point phonons with their ground state (52 atoms, 3×3×3 k-mesh, spin-polarised): 24 min on 16 vCPUs (AMD EPYC).", "r²SCAN+U single point with Berry-phase polarisation, 24 runs (52 atoms, 3×3×3 k-mesh, spin-polarised): 19 to 59 s each on 16 vCPUs (AMD EPYC), summing to 17 min.", "HSE06 single point (52 atoms, 4 k-points, spin-polarised): 4.5 min on 16 vCPUs (AMD EPYC).", "HSE06 DFPT permittivity and Born charges with their ground state (52 atoms, 4 k-points, spin-polarised): 32 min on 32 vCPUs (AMD EPYC).", "PBEsol+U single point, 3 runs (52 atoms, spin-polarised): from 21 s (3×3×3 k-mesh) to 44 s (54 k-points) on 16 vCPUs (AMD EPYC), summing to 93 s.", "PBEsol+U search for the lowest filling of the orbitals (52 atoms, 4 k-points, spin-polarised, light settings): 44 s on 4 vCPUs (AMD EPYC).", "PBEsol+U single point (52 atoms, 54 k-points, spin-polarised): 31 s on 16 vCPUs (AMD EPYC).", "PBEsol+U single point with band energies, 2 runs (52 atoms, 54 k-points, spin-polarised): 80 s (bands at 37 k-points) and 1.8 min (bands at 54 k-points) on 16 vCPUs (AMD EPYC).", "PBEsol+U DFPT permittivity and Born charges with their ground state (52 atoms, 4 k-points, spin-polarised): 2.5 min on 16 vCPUs (AMD EPYC).", "PBEsol+U DFPT permittivity and Born charges with their ground state (52 atoms, 3×3×3 k-mesh, further k-points of its own for the field's response, spin-polarised): 1.7 min on 16 vCPUs (AMD EPYC).", "PBEsol+U relaxation (52 atoms, 3×3×3 k-mesh, spin-polarised, 6 steps): 57 s on 16 vCPUs (AMD EPYC).", "PBEsol+U single point with band energies, 2 runs (52 atoms, 54 k-points, spin-polarised): 1.9 min (bands at 37 k-points) and 2.1 min (bands at 54 k-points) on 16 vCPUs (AMD EPYC).", "PBEsol+U DFPT Γ-point phonons, permittivity and Born charges with their ground state (52 atoms, 3×3×3 k-mesh, further k-points of its own for the field's response, spin-polarised): 8.2 min on 16 vCPUs (AMD EPYC).", "Together these used 35 vCPU-hours."]}}